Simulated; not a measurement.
{"formula": "Rb2LiSbBr6", "space_group": "Fm-3m", "property": "effective masses", "method": {"name": "r²SCAN+rVV10 without spin–orbit coupling or phonons, as the bare bands' conductivity masses, averaged over each edge's carriers at 300 K", "program": "The DFT code and BoltzTraP2 26.3.1", "known_error": "In our tests against HSE06 with spin–orbit coupling, r²SCAN's mean masses were 8% off for the electrons of 12 semiconductors and 13% off for the holes of nine, which were mostly too light."}, "notes": ["The distance to the next band is the least at one k-point, among the states within 0.1 eV of the edge.", "Spin–orbit coupling on its heavy atoms can change the masses markedly.", "The remaining notes are on the crystal's structure and ground state.", "The gap of a halide in r²SCAN+rVV10 is typically 25 to 35% too narrow, by our tests."], "structure": {"cell": {"a": 10.886}, "sites": [["Rb", "8c", 0.25, 0.25, 0.25], ["Li", "4a", 0, 0, 0], ["Sb", "4b", 0.5, 0.5, 0.5], ["Br", "24e", 0.2452, 0, 0]], "relaxed_in": "r²SCAN+rVV10", "starting_structure": "a calculated one from the Alexandria database"}, "values": {"electron_mass_mₑ": 0.51, "electron_density_of_states_mass_mₑ": 1.4, "effective_density_of_conduction_states_at_300_K_per_cm3": 4.3e+19, "conduction_bottom_at": "L", "distance_to_the_next_conduction_band_eV": 0.94, "hole_mass_mₑ": 1.1, "hole_density_of_states_mass_mₑ": 3.7, "effective_density_of_valence_states_at_300_K_per_cm3": 1.8e+20, "valence_top_at": "X", "distance_to_the_next_valence_band_eV": 0.73}, "ground_state": {"method": "r²SCAN+rVV10", "program": "dft", "energy_above_hull_meV_per_atom": 27, "magnetic_order": "none"}, "run_times": {"this_property": ["r²SCAN+rVV10 single point with band energies, 2 runs (10 atoms, 3×3×3 k-mesh): 9 s (bands at 3 k-points) and 10 s (bands at 16 k-points) on 4 vCPUs (Intel Xeon).", "r²SCAN+rVV10 single point with band energies, 4 runs (10 atoms, 3×3×3 k-mesh): from 5 s (bands at 96 k-points) to 17 s (bands at 320 k-points) on 16 vCPUs, summing to 43 s.", "BoltzTraP2, band interpolation and Boltzmann transport (10 atoms, 4 bands, 317 irreducible k-points): 7 s on 4 vCPUs (AMD EPYC).", "Together these used 13 vCPU-minutes."]}}